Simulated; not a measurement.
{"formula": "ZrPt3", "space_group": "P6_3/mmc", "property": "surface energy and work function", "of": {"face": "(1 0 -1 0)", "terminations": ["ZrPt, with 4 Pt at 0.80 Å beneath it as cut", "2 Pt, with Zr2Pt2 at 0.84 Å beneath it as cut"]}, "method": {"name": "r²SCAN on a slab", "program": "dft", "known_error": "In our r²SCAN tests, work functions were 0.2 eV too low on average and up to 0.7 (37 faces of 16 crystals), and five elements' mean surface energies within 21% of measurement; compounds' are untested."}, "notes": ["The surface stress is rough: in our test on one face of a metal, it went from 0.8 to 1.9 N/m with the mesh and the thickness.", "The cut breaks 22.7 Pt–Pt (2.78 to 2.90 Å) and 22.7 Zr–Pt (2.84 to 2.87 Å) bonds per nm², for the two new faces together.", "The slab's two sides differ, so its energy and stress are their means, and any pair of numbers is in the order of the terminations.", "The slab is bare and stoichiometric. A learned potential (PET-OMat) chose its cut and starting positions, from which r²SCAN relaxed it, with its middle held. A reconstruction may have been missed, and no other thickness was tried.", "The values leave out spin–orbit coupling."], "structure": {"cell": {"a": 5.688, "c": 9.296}, "sites": [["Zr", "2a", 0, 0, 0], ["Zr", "2c", "1/3", "2/3", 0.25], ["Pt", "6g", 0.5, 0, 0], ["Pt", "6h", 0.8298, 0.6596, 0.25]], "relaxed_in": "r²SCAN", "starting_structure": "a calculated one from the Materials Project", "slab": {"atoms": 48, "thickness_A": 14.8, "surface_cell": {"a": 5.69, "b": 9.3, "gamma": 90.0}}}, "values": {"mean_surface_energy_J_per_m2": 2.12, "work_function_eV": [4.68, 5.1], "mean_tensile_surface_stress_averaged_over_directions_N_per_m": 3.3, "outer_atoms_move_out_from_slab_middle_A": [{"Zr": -0.16, "Pt": -0.19}, {"Pt": -0.07}]}, "ground_state": {"method": "r²SCAN", "program": "dft", "energy_above_hull_meV_per_atom": 0, "magnetic_order": "none"}, "run_times": {"this_property": ["The learned potential PET-OMat, first guess at the structure, which DFT may not use (16 atoms): 5 s on 4 vCPUs (AMD EPYC).", "The learned potential PET-OMat, screening and relaxations of candidate slabs, 3 runs (at most 112 atoms): from 48 s (1 face) to 85 s (13 faces) on 16 vCPUs, summing to 3.1 min.", "r²SCAN relaxation in a fixed cell, 4 runs (cell with vacuum): from 44 s (32 atoms, 49 k-points, 6 steps) to 12 min (96 atoms, 14 k-points, 6 steps) on 16 vCPUs (Intel Xeon), summing to 18 min.", "r²SCAN single point, 8 runs: from 17 s (16 atoms, 700 k-points) to 5.3 min (96 atoms, 30 k-points, cell with vacuum) on 16 vCPUs (Intel Xeon), summing to 17 min.", "Together these used 10 vCPU-hours.", "These runs were for 4 cuts of its faces together."]}}